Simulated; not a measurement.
{"material": "amorphous Al₄₇Hf₃₆W₁₇ oxide", "nominal_atomic_percent": {"Al": 16.01, "Hf": 12.27, "O": 65.93, "W": 5.79}, "how_its_cells_were_made": "The learned potential PET-MAD-S 1.6 cooled 6 melts of about 100 atoms (starting temperature 3900 to 4400 K) at 87 to 97 K/ps, with its pressure corrected to DFT's, to 45% of their starting temperature, and then to 300 K in a few ps. VASP, in r²SCAN+rVV10 without spin, then relaxed each glass's atoms and volume at 0 K. Springs kept the hot anions from pairing. So fast a quench leaves more disorder than a real glass has, and the composition may really crystallise or unmix.", "cell": "Number 4 of 6. One cell's values scatter about the glass's.", "atoms_in_the_cell": {"Al": 16, "Hf": 12, "O": 66, "W": 6}, "structure": {"method": "A learned potential's quench, last relaxed in r²SCAN+rVV10 by our DFT code.", "cubic_cell_side_angstrom": 10.735, "positions_angstrom": {"Al": [[0.4, 10.17, 0.57], [2.69, 2.56, 8.7], [6.25, 0.24, 7.18], [9.11, 6.14, 2.96], [6.34, 6.28, 1.18], [4.38, 4.4, 2.66], [6.56, 4.67, 7.93], [4.67, 5.59, 5.6], [10.24, 6.84, 5.92], [0.86, 4.68, 1.43], [8.99, 4.47, 5.57], [8.14, 2.51, 8.24], [8.51, 0.86, 1.29], [7.46, 3.76, 2.63], [2.42, 7.43, 5.92], [10.0, 3.08, 3.14]], "Hf": [[2.74, 1.91, 1.28], [3.2, 5.54, 8.42], [7.96, 8.79, 1.75], [4.13, 2.16, 4.93], [5.35, 3.35, 10.69], [0.02, 4.68, 8.6], [1.12, 8.13, 8.59], [5.36, 10.32, 10.51], [8.96, 10.39, 9.18], [5.0, 7.91, 3.33], [10.56, 2.18, 10.53], [2.77, 10.24, 3.4]], "O": [[7.84, 7.16, 0.2], [2.57, 0.8, 4.99], [10.26, 5.23, 6.7], [6.73, 3.25, 9.04], [0.15, 4.2, 10.6], [5.39, 0.1, 8.67], [1.98, 10.7, 1.54], [8.35, 3.66, 4.14], [7.91, 0.82, 7.67], [8.65, 10.49, 2.9], [7.58, 5.52, 2.28], [9.81, 8.49, 8.84], [2.51, 9.23, 5.48], [2.73, 5.54, 6.21], [7.9, 3.92, 6.94], [0.13, 0.18, 9.63], [4.92, 6.05, 2.37], [3.98, 3.62, 9.25], [3.87, 9.04, 0.09], [5.86, 3.38, 2.09], [9.85, 2.83, 8.6], [7.37, 9.09, 9.22], [3.67, 1.54, 3.04], [2.74, 1.42, 7.38], [1.68, 6.23, 1.25], [8.65, 7.45, 6.88], [5.92, 5.17, 10.67], [10.21, 4.86, 2.5], [8.63, 2.6, 1.9], [3.97, 7.1, 4.89], [9.41, 7.74, 2.47], [8.93, 9.33, 5.26], [6.96, 10.65, 1.01], [1.24, 8.57, 0.01], [1.84, 2.02, 10.14], [1.29, 6.21, 9.05], [1.83, 3.96, 8.09], [0.0, 3.83, 4.74], [6.86, 6.36, 8.43], [2.13, 9.82, 8.15], [10.35, 0.88, 1.32], [9.34, 5.97, 9.19], [4.96, 5.0, 7.25], [0.61, 9.73, 3.62], [3.59, 6.55, 10.27], [7.05, 8.32, 3.82], [4.51, 1.34, 0.28], [8.96, 6.23, 4.76], [1.02, 6.49, 4.79], [0.65, 7.91, 6.69], [3.58, 3.75, 1.18], [6.31, 6.55, 5.6], [5.48, 1.28, 6.0], [9.3, 9.63, 0.44], [2.48, 4.71, 3.31], [3.02, 7.45, 7.67], [6.04, 8.06, 1.49], [0.19, 0.09, 6.24], [2.53, 3.24, 5.53], [4.65, 9.82, 3.6], [0.94, 2.92, 1.94], [4.78, 4.15, 4.47], [8.55, 1.39, 10.23], [3.07, 8.18, 2.44], [10.06, 1.53, 4.15], [6.47, 9.28, 6.45]], "W": [[1.93, 10.68, 6.59], [9.9, 10.5, 4.25], [2.72, 7.64, 0.69], [7.4, 7.99, 5.64], [1.63, 4.66, 4.86], [8.18, 7.33, 9.17]]}}, "density": {"method": "The volume that VASP's r²SCAN+rVV10 gave after the learned potential's quench.", "known_error": "It was 4% from the measured density (root mean square) in 45 oxide glasses and dense films.", "g_per_cm3": 6.35}, "thermal_conductivity": {"method": "Calculated by the harmonic theory of Allen and Feldman, in r²SCAN+rVV10 without spin, by our plane-wave PAW DFT code. That relaxed the cell's atoms again at its volume, to 0.003 eV/Å, and found its force constants by perturbation theory, at 500 eV and Γ. They were interpolated to 4×4×4 wavevectors, with the long-ranged forces of the Born charges. A mode's diffusivity sums its couplings to the others by the heat flux, and we gave that sum's delta function a Gaussian's standard deviation of 1.3 meV, which is four spacings of the lower half of the modes. The modes have Bose–Einstein statistics, and the structure is frozen at every temperature. Anharmonicity, the long free paths of sound waves, any electrons' heat and a film's interfaces are left out.", "known_error": "It usually reads low, and it failed its check on films. For about 55 bulk oxide glasses at room temperature, it gave a median 0.8 of the measured value, and 0.65 to 1.1 for eight in ten. About a quarter of those were measured as diffusivities, which we multiplied by our own heat capacities. For 19 oxide and nitride films the median was 0.8 too, but that range was 0.5 to 1.6, and it predicted the changes between one laboratory's films no better than assuming none. In–Zn and In–Ga–Zn oxides read 0.45 to 0.75, and no oxide of Hf or Zr could be checked. Other temperatures are nearly unchecked, and the cold values can be much lower still, as Si₃N₄'s was at 100 K.", "at_300_k_w_per_m_k": 0.769, "along_x_y_and_z_at_300_k_w_per_m_k": [0.763, 0.817, 0.726], "by_temperature_w_per_m_k": {"100 K": 0.344, "150 K": 0.494, "200 K": 0.612, "250 K": 0.701, "300 K": 0.769, "400 K": 0.857, "500 K": 0.909, "600 K": 0.941}}, "dielectric_response": {"method": "Perturbation theory in r²SCAN+rVV10 by our DFT code, on a shifted 2×2×2 mesh, with the ions' part from the harmonic modes at Γ. One soft mode can dominate that part in a cell.", "known_error": "These weren't themselves checked against measurements. In 356 oxide cells both constants were a median 2% above those of a method in VASP, whose static constant erred by about 25% against measured oxides. That one was 1.6 to 1.8 times too high for five of nine films with much La or Zr, and only 0.4 to 0.6 of the four highest measured constants, those of Nb₂O₅, SrTa₂O₆, LaLuO₃ and a bismuth borate.", "electronic_dielectric_constant": 3.69, "static_dielectric_constant": 13.9, "mean_born_charges_e": {"Al": 3.09, "Hf": 4.88, "O": -2.15, "W": 5.67}}, "run_times": ["r²SCAN+rVV10 relaxation, perturbation theory with a field and Allen–Feldman sums in our DFT code (100 atoms): 723 s on 16 vCPUs (AMD EPYC)."]}